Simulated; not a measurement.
{"material": "amorphous NdTaO₄ on GaN", "family": "amorphous insulators on GaN and silicon carbide", "design": {"channel": "GaN", "host": "Ta", "guest": "Nd", "share": 0.5, "nitrogen": 0}, "what": "band alignment of amorphous NdTaO₄ on GaN(0001)", "method": "The line-up is the mean of 10 stacks in r²SCAN, and the insulator's edges are the median of 6 vibrating cells in dielectric-dependent PBE0. All were quenched with the learned potential PET-MAD. The channel's edges are HSE06's, with spin–orbit coupling. The code is our DFT code, but for the channel's lattice and spin–orbit shift and the permittivity, which are VASP's. The interfaces are abrupt, with no interlayer. A stack has a gap if r²SCAN gives it over 0.3 eV at its one k-point. The others are averaged in, and the barriers are unsound if they are the majority. The optical permittivity is from r²SCAN in VASP.", "check_against_measurements": {"summary": "Barriers for holes were compared with 18 photoemission values from three groups, mostly of simple oxides on GaN. A change of insulator within one group's values was 0.63 eV off, against 1.03 eV for predicting no change, but among the metal oxides alone it was hardly better than predicting no change. Barriers for electrons failed the same check (1.6 eV off, no better than no change), and oxynitrides, the interface's own dipole and the other properties are unchecked.", "properties": {"barrier for holes": {"bar": "missed, with an error in a change of 0.63 eV, where 0.5 was allowed and predicting no change gives 1.03", "least_change_taken_as_resolved": "0.65 eV"}}, "failed": {"barrier for electrons": "an error in a change of 1.63 eV, against a bar of 0.50 and 1.60 for predicting no change"}}, "known_limit": "Against 12 measured cases on GaN and SiC, ten of this method's conduction edges were within about 0.8 eV, as often high as low. MgO's was about 3 eV too low, and that of an oxide of Al and Ti 1.5 eV too high. So a change in the barrier for electrons between insulators was no better than predicting none. Where our DFT code holds a lanthanide's 4f shell in the core, it uses pslibrary's PAW files with an added f projector. That projector was set by agreement with VASP, so a repeat in VASP isn't wholly independent.", "caveats": ["The learned potential treated Nd as La. DFT has Nd with its 4f shell in the core, so the edges leave out any 4f levels.", "By our own rule, a cell is partly crystallised if its cations' strongest Bragg peak is over half a perfect crystal's. Glassy ones have 0.15 to 0.4 of it, and some lie between.", "The hybrid's gaps of these glasses can miss those of real films by about 2 eV either way. Silica's is 9.9 eV against a measured 8.9 (Afanas'ev and Stesmans, 2000), and MgO's barriers on GaN are 2.3 eV for holes and 0.1 for electrons, against a measured 1.2 and 2.8 (Supardan and colleagues, 2019)."], "against_photoemission": "This very pair wasn't compared. In the check's Ta₂O₅ on GaN, the insulator's conduction edge over the channel's valence edge is 0.78 eV above one group's measured value, and the barrier for holes is 0.44 eV above one group's measured value. This design may miss by another amount.", "percent_of_stacks_with_a_gap": 100.0, "channel_gap_ev": 3.154, "values": {"electron_barrier_ev": 1.872, "hole_barrier_ev": 0.888, "insulator_gap_ev": 5.914, "density_g_cm3": 7.348, "optical_permittivity": 4.056}, "standard_errors_of_sampling": {"electron_barrier_ev": 0.135, "hole_barrier_ev": 0.1, "insulator_gap_ev": 0.114, "density_g_cm3": 0.1, "optical_permittivity": 0.036}, "partly_crystallised_but_counted_with_the_rest": {"stacks": "0 of 10", "cells_of_the_glass": "0 of 6"}, "definitions": "The barrier for holes is the channel's valence edge less the insulator's, and that for electrons is the insulator's conduction edge less the channel's. By our own rule, the glass's valence edge passes over one filled level for every 20 anions, which in oxides usually puts it 0.2 to 0.7 eV under the highest, and with nitrogen can put it further. Its conduction edge passes over up to as many empty levels that are spread over fewer than ten atoms.", "run_times": ["r²SCAN and HSE06 on the channel's crystal in our DFT code (4 atoms): 11 s on 16 vCPUs (Intel Xeon).", "melt, quench and vibrations of the glass with PET-MAD, 6 runs (96 atoms): 1,132 to 1,671 s each on 4 vCPUs (AMD EPYC, Intel Xeon).", "r²SCAN relaxation of the glass in our DFT code, 6 runs (96 atoms): 250 to 911 s each on 16 vCPUs (AMD EPYC, Intel Xeon).", "levels of the glass in our DFT code, once with HSE06 and twice with dielectric-dependent PBE0, 6 runs (96 atoms): 304 to 389 s each on 16 vCPUs (Intel Xeon).", "melt and quench of the insulator on the channel with PET-MAD, 10 runs (279 atoms): 977 to 1,792 s each on 16 vCPUs (AMD EPYC).", "r²SCAN relaxation of the stack in our DFT code, 10 runs (369 atoms): 523 to 951 s each on 16 vCPUs (AMD EPYC, Intel Xeon)."]}